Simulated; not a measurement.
{"formula": "LiNbO3", "space_group": "R-3", "property": "point defect", "of": {"defect": "interstitial H"}, "method": {"name": "HSE06 supercell at one k-point, with the atoms held where r²SCAN left them after a search in PBEsol, and corrected for its size", "program": "VASP 6.6.1, with our DFT code for the band gap and the permittivities, and pydefect 0.10.1 for the correction", "known_error": "Hydrogen's levels were 0.09 eV from measured ones on average in eight semiconductors, though in wide gaps it came out deep where a shallow state is also seen."}, "notes": ["Charges from +1 to −3 were calculated, in a supercell of 80 atoms whose images lie 10.4 Å apart. There, at one mean-value k-point, away from Γ, VASP relaxed 16 defect structures with PBEsol, and then, with r²SCAN, the best at each charge that the defect held. A relaxation stops, often at its first step in the second functional, once it is predicted to gain under 4 meV more in the first or 8 meV in the second, and that gain is counted. One that runs out of steps may have up to 50 meV left. The size correction (after Kumagai and Oba) uses a static permittivity of 11 to 27 by axis.", "Only its likeliest places were calculated, so a lower one may have been missed. Only the nearest neighbours are listed, so longer bonds may be left out.", "In such a compound of Nb, HSE06's gap may be too wide as well as too narrow, and the levels' depths err with it.", "The remaining notes are on the crystal's structure and ground state.", "A real form can lie above another if it is made at high pressure or temperature. DFT can also misrank two forms, as r²SCAN puts rutile above anatase, and hcp Co above bcc.", "In a wide-gap oxide of Ti, V, Nb, Ta, Mo or W, the gap in r²SCAN is typically 0 to 15% below the measured edge of absorption, by our tests."], "values": {"host_band_gap_eV": 5.5, "stable_charges": [1, -1], "further_charges_may_be_stable": true, "transition_levels": [{"charges": "+1/-1", "above_valence_band_eV": 4.21, "below_conduction_band_eV": 1.28}]}, "structure": {"cell": {"a": 5.209, "c": 14.218}, "sites": [["Li", "6c", 0, 0, 0.1432], ["Nb", "6c", 0, 0, 0.3562], ["O", "18f", 0.0289, 0.3173, 0.2556]], "relaxed_in": "r²SCAN", "starting_structure": "a measured one from the Crystallography Open Database"}, "ground_state": {"method": "r²SCAN", "program": "our DFT code", "energy_above_hull_meV_per_atom": 31, "magnetic_order": "none"}, "notes_on_the_results": {"notes": ["VASP then ran HSE06 on four of the defect's structures and on the perfect cell, with the atoms held. Those are the states that were stable in r²SCAN or might become so, and the hybrid hasn't tested any other charge. The valence-band top is the perfect cell's highest level, moved by r²SCAN's step from its k-point to the true top, and the gap of 5.5 eV is HSE06's by our DFT code.", "As the Fermi level rises through the gap, the defect's charge goes from +1 to −1. (+1/−1) lies 4.21 eV above the valence-band top and 1.28 eV below the conduction-band bottom. It takes more than one electron at once, but there the charge 0 lies 0.09 eV higher, so near that a negative U isn't shown.", "Counting from the valence-band top, the study from r²SCAN's energies, in the same gap, has (+1/−1) at 4.07 eV.", "At a charge of +1, it has 1 O at 1.00 Å. At a charge of −1, it has 2 Nb at 1.84 Å and 3 O at 2.24 Å.", "The remaining notes are on the crystal's structure and ground state.", "The crystal lies 31 meV per atom above another structure of this formula, a measured one (COD 2101175) in space group R3c."]}, "run_times": {"this_property": ["Our DFT code, r²SCAN single point (10 atoms, 98 k-points): 4 s on 4 vCPUs (AMD EPYC).", "Our DFT code, HSE06 single point with band energies (10 atoms, 4×4×4 k-mesh, bands at 3 k-points): 20 s on 16 vCPUs (AMD EPYC).", "Our DFT code, r²SCAN single point with band energies (10 atoms, 196 k-points, bands at 4 k-points): 6 s on 4 vCPUs (AMD EPYC).", "Our DFT code, r²SCAN DFPT Γ-point phonons, permittivity and Born charges with their ground state (10 atoms, 98 k-points, further k-points of its own for the field's response): 13 s on 16 vCPUs (AMD EPYC).", "pydefect, finite-size charge corrections, 26 runs: 2 to 3 s each on 4 vCPUs, summing to 66 s.", "Its runs, timed or not, include those on the perfect crystal, and the semilocal search for the defect's structures."]}}